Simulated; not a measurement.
{"step": "SiBr2I* → SiBr2* + I*", "face": "HfSi(210)", "about": "Part of a network of reactions for the thermal atomic layer deposition of HfSi on itself. The slab was cut from the crystal at rev-vdW-DF2's lattice (a = 6.878, b = 3.778, c = 5.234 Å), and is 6.0 Å thick, with its lowest 42% of atoms held and Si outermost. In rev-vdW-DF2 it had the lowest surface energy of 39 endings of 9 low-index faces that aren't polar, each in its smallest cell, at chemical potentials midway between those of the film's equilibria with its two neighbouring solids. In rev-vdW-DF2's tests of this slab with Cl, CO and an adatom, a finer k-mesh than the energies' moved an energy of adsorption by up to 0.004 eV (0.2%), a wider cell (where the site was the same) by 0.009 eV (0.5%), and more held layers by 0.07 eV (4.1%), where the percentages are of those energies' mean size.", "method": "Plane-wave PAW DFT in our DFT code. rev-vdW-DF2 made the structures and vibrations, from starts that learned potentials proposed, and r²SCAN+rVV10, optB88-vdW and RPBE are single points on those structures. optB88-vdW is close kin to rev-vdW-DF2, so their agreement shows little, and RPBE has no dispersion, so it binds large fragments too weakly. A star marks what is adsorbed. Each fragment is alone in its cell on a clean face, where a film that grows is crowded and rough. Energies are electronic, with no zero-point energy unless they say so. The slab is Hf24Si24, with its lowest 20 atoms held, in a cell of 1.07 nm² by 22.5 Å, with a dipole correction. Its k-mesh is 2×2 shifted for structures and 3×3 for energies, which are extrapolated from a Gaussian smearing of 0.2 eV. Each energy had a search for lower electronic states. rev-vdW-DF2's also tested for a magnet, and the other methods have spin only where it found one. Wavenumbers are with the slab held still, so by the reduced mass the stretch of a bond to one of its atoms is too low, by up to about half where that atom is much the lighter. Reactants and products are each at their lowest found, and apart, from runs that aren't among those timed here. Atoms count as bonded within 1.22 times the sum of their covalent radii plus 0.1 Å, and hollows of different stacking aren't told apart.", "search": "The learned potential PET-MAD began 18 scans and 40 guesses with the bonds half made, and refined the lowest, which it also tried at 24 other places. Another learned potential climbed from 32 copies of the lowest tops. DFT tried 2 of the lowest paths, and a lower one may exist. Moves between sites and conformers are taken to be faster than the step. One calculator jumped between all these structures, which is the likely cause of any warning on its trajectory's energy.", "known_errors": ["Against 15 barriers of small molecules on Ru, Rh, Ir and NiAl, derived from measurements (three are those of functionals that match molecular beams, one of them RPBE), the mean absolute error was 0.41 eV (46% of the mean size) in rev-vdW-DF2, 0.50 (55%) in r²SCAN+rVV10, 0.35 (39%) in optB88-vdW and 0.16 (18%) in RPBE. On average rev-vdW-DF2 put the 7 from the gas 0.56 eV (77%) too low, the 5 splittings on the surface 0.29 eV (31%) too low and the 3 recombinations 0.28 eV (22%) too high. In rev-vdW-DF2, 29 differences between them of over 0.2 eV (0.87 on average) were 58% off, and 86% had the right sign. So rev-vdW-DF2 missed our pass mark (0.2 eV and 25%, with differences under 50% off and 85% right in sign). RPBE met it. Trends between faces are barely tested. No measured case had a halogen, a precursor or a large ligand, or was on Mo or a silicide.", "A random 162 steps were searched again on PET-MAD alone, about three times as hard and from another seed. In rev-vdW-DF2 its top was over 0.1 eV lower (about 14% of a typical barrier) in 24, and that much higher in 11. Only 10 of the lower ones were converged saddles that lead to the products, and those were at most 0.5 eV lower.", "As a test of the program alone, VASP made r²SCAN+rVV10 single points on the same structures for 1099 steps of smaller fragments without spin. Its barriers differed from our DFT code's by a mean 0.004 eV (0.6% of their mean size), and by at most 0.03."], "outcome": "The top is a saddle that was converged on DFT's forces, with a negative curvature along its mode. DFT relaxations from its two sides gave the structures before and after it. Those could stop at 0.05 eV/Å, so either may be a shelf and no true minimum.", "top_above_the_reactants_eV": {"rev-vdW-DF2": 0.05, "r²SCAN+rVV10": 0.06, "optB88-vdW": 0.04, "RPBE": 0.05, "range": "0.02 eV, of values near zero (0.02 eV without RPBE)"}, "reaction_energy_eV": {"rev-vdW-DF2": -0.33, "r²SCAN+rVV10": -0.31, "optB88-vdW": -0.33, "RPBE": -0.25, "range": "0.08 eV, 26% of their mean size (0.02 eV without RPBE)", "signs": "agree"}, "rates": {"about": "By transition-state theory, at kT/h over the highest in free energy of the top and the two sides, with no tunnelling, diffusion or count of equivalent paths. Where two fragments meet, a constant is per site, and is to be multiplied by both coverages. The adsorbate's atoms vibrate harmonically on a rigid slab, with imaginary modes and those under 50 cm⁻¹ raised to that, which understates the entropy of what is loosely bound.", "°C": [200, 300, 400], "forward": {"rev-vdW-DF2_zero_point_change_to_the_top_eV": -0.01, "rev-vdW-DF2_prefactor_over_the_top_at_300_°C_per_s": "3.0e+12", "log10_rate_constant_per_s": {"rev-vdW-DF2": [12.0, 12.1, 12.2], "r²SCAN+rVV10": [11.9, 12.0, 12.1], "optB88-vdW": [12.1, 12.2, 12.2], "RPBE": [12.0, 12.1, 12.2], "range": [0.2, 0.2, 0.1], "range_without_RPBE": [0.2, 0.2, 0.1]}}, "backward": {"rev-vdW-DF2_zero_point_change_to_the_top_eV": 0.0, "rev-vdW-DF2_prefactor_over_the_top_at_300_°C_per_s": "2.0e+12", "log10_rate_constant_per_s": {"rev-vdW-DF2": [8.2, 8.9, 9.4], "r²SCAN+rVV10": [8.4, 9.1, 9.5], "optB88-vdW": [8.3, 9.0, 9.5], "RPBE": [9.0, 9.6, 10.0], "range": [0.8, 0.7, 0.6], "range_without_RPBE": [0.2, 0.2, 0.1]}}}, "in_rev-vdW-DF2": {"apart": {"SiBr2I*": "Br to 1 Hf; Si to 1 Hf; I to 1 Hf", "SiBr2*": "Br to 1 Hf (×2); Si to 2 Hf", "I*": "I to 1 Hf"}, "along_the_path": {"before": {"eV_against_the_top_on_the_structures_mesh": -0.05, "parting_Si2–I4_Å": 2.75, "bonded": "Br to 1 Hf; Si to 1 Hf; I to 1 Hf"}, "top": {"eV_against_the_top_on_the_structures_mesh": 0.0, "parting_Si2–I4_Å": 3.17, "bonded": "Br to 1 Hf; Si to 2 Hf; I to 1 Hf"}, "after": {"eV_against_the_top_on_the_structures_mesh": -0.13, "parting_Si2–I4_Å": 4.53, "bonded": "Br to 1 Hf; Si to 2 Hf and 1 Si; I to 1 Hf"}}, "at_the_top": {"bonds_to_the_slab_Å": {"Br1–Hf(s)": [2.75], "Si2–Hf(s)": [2.6, 3.36], "I4–Hf(s)": [2.88]}, "own_bonds_Å": {"Br1–Si2": 2.44, "Si2–Br3": 2.27}, "bader_charge_e": -0.86, "bader_charges_e": {"Br1": -0.58, "Si2": 0.83, "Br3": -0.63, "I4": -0.48}, "work_function_eV": {"clean": 4.4, "with_it": 4.95}, "d_band_centre_of_the_bonded_atoms_when_clean_eV": 1.4, "largest_move_of_a_slab_atom_Å": 0.21, "wavenumbers_cm-1": "61i 29 35 40 57 77 91 118 127 134 272 407", "structure_Å": "Br1 0.00 0.00 2.38; Si2 2.29 -0.45 1.67; Br3 3.40 0.48 3.41; I4 1.97 -3.47 2.59; Hf(s) -0.22 0.63 -0.28; Hf(s) 2.79 -0.72 -0.88; Hf(s) 2.15 -4.00 -0.23"}}, "run_times": ["a search for a fragment's poses with the learned potential PET-MAD (52 atoms): 271 s on 16 vCPUs (AMD EPYC).", "a search for a step's saddles with the learned potential PET-MAD (52 atoms): 564 s on 16 vCPUs (Intel Xeon).", "rev-vdW-DF2 search for a saddle and its ends in our DFT code, with the learned potential PET-MAD choosing the steps (52 atoms): 1,165 s on 16 vCPUs (Intel Xeon).", "rev-vdW-DF2 relaxation of a slab in our DFT code (48 atoms): 69 s on 16 vCPUs (Intel Xeon).", "rev-vdW-DF2 single point on a slab in our DFT code, with a search for lower electronic states, 3 runs (48 to 52 atoms): 25 to 248 s each on 16 vCPUs (AMD EPYC, Intel Xeon).", "r²SCAN+rVV10 single point on a slab in our DFT code, with a search for lower electronic states, 2 runs (48 to 52 atoms): 86 to 90 s each on 16 vCPUs (AMD EPYC).", "optB88-vdW single point on a slab in our DFT code, with a search for lower electronic states, 2 runs (48 to 52 atoms): 50 to 53 s each on 16 vCPUs (AMD EPYC, Intel Xeon).", "RPBE single point on a slab in our DFT code, with a search for lower electronic states, 2 runs (48 to 52 atoms): 24 to 38 s each on 16 vCPUs (AMD EPYC).", "searches for saddles and their ends with a learned potential, and not DFT (52 atoms): 13 s on one shared H100.", "rev-vdW-DF2 force constants of an adsorbate by finite differences in our DFT code (52 atoms): 320 s on 16 vCPUs (Intel Xeon)."]}